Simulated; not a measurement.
{"formula": "TiV2Se6", "space_group": "C2/m", "property": "Bader charges", "method": {"name": "r²SCAN+rVV10, with Bader's analysis of the density", "program": "our DFT code", "known_error": "In our tests on over 100 crystals, our DFT code's and VASP's mean charges of an element differed by 0.01 e in the median, and by about 0.3 e at most, in perchlorates, where our DFT code's match a calculation with all the electrons."}, "notes": ["Sites are numbered by element in the order of the structure's list, and are given only where an element's atoms differ by 0.05 e or more.", "A Bader charge is not an oxidation state: in a salt it's usually smaller, and in an alloy it also counts how the atoms share the space.", "Our own script averages the atoms' charges, and gives any maximum of the density on a bond between two like atoms of a non-metal or metalloid to those atoms.", "Electrons between the atoms, as in an electride, count as an atom's unless the density has a maximum there.", "The remaining notes are on the crystal's structure and ground state.", "Without a U, r²SCAN+rVV10 can turn an insulating sulfide or selenide with moments into a metal, as r²SCAN did GaV₄S₈ in our tests, though most such metals had no gap in HSE06 either.", "r²SCAN+rVV10 can give a metal moments that are too large, or that the real one lacks, and can choose the wrong order."], "caution": "The crystal's structure or ground state is in some doubt; see the notes after the results.", "values": {"mean_charges_e": {"Ti": 1.68, "V": 1.4, "Se": -0.75}, "charges_of_unlike_sites_e": {"Se1": -0.75, "Se2": -0.7, "Se3": -0.79}, "mean_basin_volumes_Å3": {"Ti": 9.3, "V": 9.8, "Se": 27.4}}, "structure": {"cell": {"a": 16.113, "b": 3.425, "c": 7.45, "beta": 109.75}, "sites": [["Ti", "2a", 0, 0, 0], ["V", "4i", 0.3269, 0, 0.6583], ["Se", "4i", 0.167, 0, 0.0923], ["Se", "4i", 0.1664, 0, 0.5814], ["Se", "4i", 0.4959, 0, 0.7489]], "relaxed_in": "r²SCAN+rVV10", "starting_structure": "a calculated one from the Alexandria database"}, "ground_state": {"method": "r²SCAN+rVV10", "program": "our DFT code", "energy_above_hull_meV_per_atom": 15, "magnetic_order": "ferromagnetic", "kind_of_order_is_decided_in_this_method": false}, "notes_on_the_results": {"notes": ["The remaining notes are on the crystal's structure and ground state.", "The magnetic order is undecided, since the lowest states are too close to rank with confidence."]}, "run_times": {"this_property": ["Our DFT code, r²SCAN+rVV10 single point with Bader charges (9 atoms, 450 k-points, spin-polarised): 31 s on 16 vCPUs (AMD EPYC)."]}}